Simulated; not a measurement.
{"formula": "GdMoO5", "space_group": "P2_1/c", "property": "altermagnetism and spin splitting", "method": {"name": "r²SCAN", "program": "dft", "known_error": "Its classing of a given order agreed with a second analysis for all 137 antiferromagnets in our tests, so it is as sure as the calculated order and structure."}, "notes": ["These values belong to the calculated collinear order, which may well not be the real one, and another order would have others.", "The remaining notes are on the crystal's structure and ground state.", "The gap in r²SCAN is typically 20 to 30% too narrow, by our tests.", "r²SCAN can choose the wrong magnetic order, or give one to a crystal that really has none."], "caution": "The crystal's structure or ground state is in some doubt; see the notes after the results.", "structure": {"cell": {"a": 5.324, "b": 12.596, "c": 6.927, "beta": 116.42}, "sites": [["Gd", "4e", 0.1575, 0.0612, 0.2839], ["Mo", "4e", 0.4176, 0.1361, 0.8554], ["O", "4e", 0.0455, 0.5549, 0.9884], ["O", "4e", 0.2101, 0.0578, 0.9551], ["O", "4e", 0.2693, 0.6596, 0.419], ["O", "4e", 0.2722, 0.2389, 0.2659], ["O", "4e", 0.4845, 0.5771, 0.8392]], "relaxed_in": "r²SCAN", "starting_structure": "a calculated one from the Alexandria database"}, "values": {"is_altermagnet": false, "largest_spin_moment_within_a_sphere_μB": 6.85, "best_other_order_less_best_altermagnet_meV_per_magnetic_atom": -0.9}, "ground_state": {"method": "r²SCAN", "program": "dft", "energy_above_hull_meV_per_atom": 53, "magnetic_order": "antiferromagnetic", "kind_of_order_is_decided_in_this_method": false}, "notes_on_the_results": {"notes": ["In the calculated order, spins are opposed in all of the Gd–Gd pairs at 3.85 Å and in all at 3.86 Å. The real crystal's pattern can be another.", "It isn't an altermagnet, since an inversion takes one spin's atoms to the other's, which makes the two spins' bands the same at every k-point. Of the orders that were searched, the best altermagnet lies 0.9 meV per Gd higher. That compares the best order of each sort on the structure and k-points of the search's rougher runs, and so leaves out what each gains by relaxing.", "The remaining notes are on the crystal's structure and ground state.", "The magnetic order is undecided, since the lowest states are too close to rank with confidence."]}}